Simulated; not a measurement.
{"formula": "AgZrTeO6", "space_group": "C2/c", "property": "orbital make-up of the electronic states", "method": {"name": "r²SCAN, with Löwdin's projections of the states", "program": "our DFT code", "known_error": "In our tests on 61 crystals, our DFT code and VASP agreed within 0.05 eV on a centre and 1 point on a share nine times in ten, but another choice of orbitals often changes a share by 10 to 60% of itself, and typically moves a centre by 0.1 eV, or by 0.3 for an early metal's d and 0.7 for a metal's p."}, "notes": ["Our DFT code projects the states on free atoms' orbitals, made orthogonal by Löwdin's method, and our own script averages over energy, so counts and shares are approximate.", "A shell's centre is the mean energy of the middle 80% of its filled states, over all its element's atoms, and its marks are the means around their 10% and 90% points. Its count includes its share of the bonds, so a formally empty shell has one too.", "What a shell has below the lowest energy that is counted, as in the 2s bands of N, O and F, is left out, so its count can be short.", "Energies are from the valence-band top, and states are counted down to −12 eV, or −17 for Te 5s. A shell may have gaps between its marks, so its centre is a mean and needn't be a level. Weight in a distant band can pull a mark far out, and the centre too.", "The shares of the highest filled and the lowest empty state are means over any states that are degenerate with them. Those within 0.3 eV can differ, since a flatter band nearby can outweigh that state.", "The rest of the states lies in shells that aren't named, such as most elements' outer s, or in no orbital, as between the atoms. Most metals' empty p shells aren't projected on, so their neighbours' counts and shares take in part of that weight.", "These states are calculated without spin–orbit coupling, which would split Te 5p.", "The remaining notes are on the crystal's structure and ground state.", "r²SCAN can choose the wrong magnetic order, or give one to a crystal that really has none."], "caution": "The crystal's structure or ground state is in some doubt; see the notes after the results.", "values": {"filled_shells": {"Ag 4d": {"electrons_per_atom": 9.4, "centre_eV": -2.75, "lower_mark_eV": -4.6, "upper_mark_eV": -1.1}, "Zr 4d": {"electrons_per_atom": 1.7, "centre_eV": -3.53, "lower_mark_eV": -6.0, "upper_mark_eV": -1.5}, "Te 5s": {"electrons_per_atom": 0.7, "centre_eV": -9.61, "lower_mark_eV": -9.8, "upper_mark_eV": -8.0}, "Te 5p": {"electrons_per_atom": 1.2, "centre_eV": -5.76, "lower_mark_eV": -6.3, "upper_mark_eV": -3.6}, "O 2p": {"electrons_per_atom": 5.0, "centre_eV": -2.82, "lower_mark_eV": -5.8, "upper_mark_eV": -1.0}}, "shares_within_0.3_eV_of_the_valence_band_top_percent": {"O 2p": 60, "Ag 4d": 33, "Zr 4d": 2, "the rest": 5}, "shares_within_0.3_eV_of_the_conduction_band_bottom_percent": {"Ag 4d": 46, "O 2p": 45, "Zr 4d": 2, "Te 5p": 1, "the rest": 6}, "shares_of_the_highest_filled_state_percent": {"O 2p": 63, "Ag 4d": 31, "Zr 4d": 1, "the rest": 4}, "shares_of_the_lowest_empty_state_percent": {"Ag 4d": 50, "O 2p": 38, "Zr 4d": 3, "Te 5s": 1, "Te 5p": 1, "the rest": 8}}, "structure": {"cell": {"a": 5.179, "b": 9.849, "c": 9.486, "beta": 91.47}, "sites": [["Ag", "4a", 0, 0, 0], ["Zr", "4e", 0, 0.2993, 0.25], ["Te", "4e", 0, 0.6226, 0.25], ["O", "8f", 0.1525, 0.4736, 0.3567], ["O", "8f", 0.1775, 0.2444, 0.86], ["O", "8f", 0.1983, 0.1405, 0.3674]], "relaxed_in": "r²SCAN", "starting_structure": "a calculated one from the Alexandria database"}, "ground_state": {"method": "r²SCAN", "program": "our DFT code", "energy_above_hull_meV_per_atom": 87, "magnetic_order": "antiferromagnetic"}, "notes_on_the_results": {"notes": ["The remaining notes are on the crystal's structure and ground state.", "The crystal's relaxation began in space group P-31c with 18 atoms in the primitive cell, and didn't keep that symmetry.", "Against the structure on which the magnetic orders were first compared, the lowest one's relaxation strains the crystal by up to 5.1% and shifts atoms by up to 0.53 Å.", "Without a U, the gap in r²SCAN of a compound with moments on an open d shell can be several times too narrow."]}, "run_times": {"this_property": ["Our DFT code, r²SCAN single point with density of states (36 atoms, 54 k-points, 396-point k-mesh for the density of states, spin-polarised): 92 s on 16 vCPUs (AMD EPYC)."]}}